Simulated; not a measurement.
{"formula": "BaRuInGa2", "space_group": "P4/mmm", "property": "plasma frequency and Fermi velocity", "method": {"name": "r²SCAN", "program": "The DFT code and BoltzTraP2 26.3.1", "known_error": "In our tests on 28 metals, its plasma frequencies missed the measured ones by 13% in the median and were mostly too high, most of all in the magnets Fe and FeSn, at 1.7 and 2.6 times the measured."}, "notes": ["BoltzTraP2 interpolated the bands from 1045 irreducible k-points. The sums over the Fermi surface are at 300 K, without spin–orbit coupling. The plasma frequency is Drude's, unscreened. All electrons are taken to have one mean free path λ, which isn't calculated. Correlations that make electrons heavier are left out."], "structure": {"cell": {"a": 4.861, "c": 5.147}, "sites": [["Ba", "1a", 0, 0, 0], ["Ru", "1d", 0.5, 0.5, 0.5], ["In", "1c", 0.5, 0.5, 0], ["Ga", "2e", 0, 0.5, 0.5]], "relaxed_in": "r²SCAN", "starting_structure": "a calculated one from the Alexandria database"}, "values": {"plasma_frequency_eV": 2.91, "rms_fermi_velocity_1e5_m_per_s": 3.82, "resistivity_times_mean_free_path_1e-16_ohm_m2": 23.7, "lowest_plasma_frequency_eV": 2.4, "highest_plasma_frequency_eV": 3.14, "resistivity_times_mean_free_path_along_best_axis_1e-16_ohm_m2": 19.7, "resistivity_times_mean_free_path_along_worst_axis_1e-16_ohm_m2": 39.5}, "ground_state": {"method": "r²SCAN", "program": "dft", "energy_above_hull_meV_per_atom": 65, "magnetic_order": "none"}, "notes_on_the_results": {"notes": ["The plasma frequency is 3.14 eV in the ab plane and 2.40 along c, with a root mean square of 2.91. On their own k-mesh, these sums have 0.54 states per eV and atom at the Fermi level.", "The resistivity times λ is 19.7 × 10⁻¹⁶ Ω m² in the ab plane and 39.5 along c, with a harmonic mean of 23.7."]}, "run_times": {"this_property": ["r²SCAN single point with band energies, 5 runs (5 atoms, 360 k-points): from 13 s (bands at 70 k-points) to 23 s (bands at 320 k-points) on 4 vCPUs (AMD EPYC), summing to 94 s.", "r²SCAN single point with band energies, 2 runs (5 atoms, 360 k-points): 7 s (bands at 405 k-points) and 8 s (bands at 1,045 k-points) on 16 vCPUs (AMD EPYC).", "BoltzTraP2, band interpolation and Boltzmann transport, 4 runs (5 atoms, 3 bands): from 4 s (70 irreducible k-points) to 11 s (1,045 irreducible k-points) on 4 vCPUs (AMD EPYC), summing to 26 s.", "Together these used 12 vCPU-minutes."]}}